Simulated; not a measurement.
{"formula": "MgTa3B8", "space_group": "P6/mmm", "property": "electric field gradients and quadrupole couplings", "method": {"name": "r²SCAN", "program": "dft", "known_error": "In our tests on 74 crystals, 83 quadrupole couplings of various elements lay typically 10% from the measured ones, and within 25% four times in five, though small ones can be far off."}, "notes": ["The gradients are for atoms at rest. Vzz is the tensor's principal value of largest size. A coupling is the size of eQVzz/h, for the isotope's tabulated quadrupole moment Q (Stone, IAEA, INDC(NDS)-0833, 2021). A site's number counts its element's sites in the structure's order.", "Spin–orbit coupling is left out, which can move the gradients at and beside Ta. In our tests it moved some heavy elements' by next to nothing, and Bi's in Bi₂Se₃ by over half."], "caution": "Some of these results are doubtful; see the notes after them.", "structure": {"cell": {"a": 3.074, "c": 13.558}, "sites": [["Mg", "1a", 0, 0, 0], ["Ta", "1b", 0, 0, 0.5], ["Ta", "2e", 0, 0, 0.2588], ["B", "4h", "1/3", "2/3", 0.1316], ["B", "4h", "1/3", "2/3", 0.3783]], "relaxed_in": "r²SCAN", "starting_structure": "a calculated one, made by putting other elements into a structure from the Materials Project or the Crystallography Open Database and relaxing it with the learned potential PET-OMat"}, "values": {"sites": {"Mg": {"Vzz_1e21_V_per_m2": 0.42, "asymmetry": 0.0, "isotope": "25Mg", "quadrupole_coupling_size_MHz": 2.02, "highest_NQR_line_MHz": 0.605}, "Ta1": {"Vzz_1e21_V_per_m2": 9.91, "asymmetry": 0.0, "isotope": "181Ta", "quadrupole_coupling_size_MHz": 760, "highest_NQR_line_MHz": 163}, "Ta2": {"Vzz_1e21_V_per_m2": 8.1, "asymmetry": 0.0, "isotope": "181Ta", "quadrupole_coupling_size_MHz": 621, "highest_NQR_line_MHz": 133}, "B1": {"Vzz_1e21_V_per_m2": 0.57, "asymmetry": 0.0, "Vzz_axis": "along c", "isotope": "11B", "quadrupole_coupling_size_MHz": 0.564, "highest_NQR_line_MHz": 0.282}, "B2": {"Vzz_1e21_V_per_m2": 0.04}}}, "ground_state": {"method": "r²SCAN", "program": "dft", "energy_above_hull_meV_per_atom": 81, "magnetic_order": "none"}, "notes_on_the_results": {"notes": ["At B2, a coarser mesh of k-points changes the gradient by 21%.", "By Löwdin's projections, B1's p orbital along the axis of Vzz holds 0.99 electrons, and the two across it 0.90 each on average; B2's p orbital along the axis of Vzz holds 0.93 electrons, and the two across it 0.85 each on average. These counts move charge from anions to cations, so they compare only between sites with like neighbours, and to about 0.03 electron. In our tests an imbalance of under 0.2 electron followed the gradient poorly.", "At Mg, Ta1 and Ta2, a coarser mesh of k-points may change the gradient by up to a quarter, or by 0.04 × 10²¹ V/m² where it is small.", "At B2 the asymmetry comes out as 0.00, with Vzz along c, and 11B's coupling and highest NQR line as 0.037 and 0.019 MHz. Only Vzz is given as a value, and it shows only that the gradient is near zero, since in a metal so small a one may be mostly the k-mesh's noise."]}, "run_times": {"this_property": ["r²SCAN single point with electric field gradients (12 atoms, 2,205 k-points): 6 s on 16 vCPUs (AMD EPYC).", "r²SCAN single point with electric field gradients (12 atoms, 1,024 k-points): 9 s on 4 vCPUs (AMD EPYC).", "r²SCAN single point (12 atoms, 1,024 k-points): 12 s on 4 vCPUs (AMD EPYC).", "Together these used 3.0 vCPU-minutes."]}}